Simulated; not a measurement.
{"formula": "La3Mg4", "space_group": "I4/mmm", "property": "Bader charges", "method": {"name": "r²SCAN, with Bader's analysis of the density", "program": "our DFT code", "known_error": "In our tests on over 100 crystals, our DFT code's and VASP's mean charges of an element differed by 0.01 e in the median, and by about 0.3 e at most, in perchlorates, where our DFT code's match a calculation with all the electrons."}, "notes": ["Sites are numbered by element in the order of the structure's list, and are given only where an element's atoms differ by 0.05 e or more.", "A Bader charge is not an oxidation state: in a salt it's usually smaller, and in an alloy it also counts how the atoms share the space.", "Our own script averages the atoms' charges, and gives any maximum of the density on a bond between two like atoms of a non-metal or metalloid to those atoms.", "Electrons between the atoms, as in an electride, count as an atom's unless the density has a maximum there."], "values": {"mean_charges_e": {"La": 0.3, "Mg": -0.22}, "charges_of_unlike_sites_e": {"La1": 0.49, "La2": 0.2, "Mg1": -0.19, "Mg2": -0.25}, "mean_basin_volumes_Å3": {"La": 33.9, "Mg": 26.0}}, "structure": {"cell": {"a": 3.507, "c": 33.474}, "sites": [["La", "2a", 0, 0, 0], ["La", "4e", 0, 0, 0.2945], ["Mg", "4e", 0, 0, 0.1305], ["Mg", "4e", 0, 0, 0.4257]], "relaxed_in": "r²SCAN", "starting_structure": "a calculated one from the Alexandria database"}, "ground_state": {"method": "r²SCAN", "program": "our DFT code", "energy_above_hull_meV_per_atom": 82, "magnetic_order": "none"}, "run_times": {"this_property": ["Our DFT code, r²SCAN single point with Bader charges (7 atoms, 400 k-points): 26 s on 4 vCPUs (Intel Xeon)."]}}